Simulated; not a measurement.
{"formula": "Cu3TaSe4", "space_group": "P-43m", "property": "lattice thermal conductivity", "of": {"temperature_K": 300}, "method": {"name": "the phonons' Boltzmann equation with three-phonon, four-phonon and isotope scattering, and wave-like tunnelling between branches, on forces from r²SCAN", "program": "The DFT code, phono3py 4.13 and FourPhonon 1.3, with our own scripts for the force constants", "known_error": "In our test of r²SCAN near 300 K on 44 crystals that are bonded in three dimensions, it lay typically 13% above single crystals' measured values and 50% above polycrystals', and one in ten was off by a factor of 2."}, "notes": ["The crystal is taken as perfectly ordered, and any mixing of its elements on one kind of site, as in a solid solution, would usually lower the conductivity, and greatly if their masses differ widely.", "The conductivity is a mean over directions, for the perfect lattice as it is at 0 K, whether or not that survives to this temperature.", "The force constants were fitted to the forces in 78 randomly displaced supercells, with Born charges found by perturbation theory with r²SCAN.", "The strongest bonds set the cubic forces' share, which says little of a loosely held atom.", "The carriers' medians are weighted by the heat that each mode carries, and that of the free path needn't be the product of the other two. These medians follow whichever modes still carry the heat, so more scattering can raise them.", "Branches are counted from the lowest at each wavevector.", "The phonons' mesh has 1,331 wavevectors, and a listed mode's share of the heat is that of all its equivalent wavevectors together. The modes nearest Γ also stand for the longer waves that the mesh misses, so their shares, and those of the lowest frequencies, depend on the mesh.", "Tunnelling between branches is in the conductivity, and is left out of the shares of the heat and of the medians.", "The grains' walls are taken to scatter every phonon.", "Wavevectors q are in the reciprocal axes of the conventional cell.", "The values leave out spin–orbit coupling.", "The remaining notes are on the crystal's structure and ground state.", "r²SCAN puts Cu's and Ag's filled d levels too high, so such a compound's gap is typically 0.6 to 1.1 eV too narrow, and can close."], "structure": {"cell": {"a": 5.669}, "sites": [["Cu", "3c", 0, 0.5, 0.5], ["Ta", "1b", 0.5, 0.5, 0.5], ["Se", "4e", 0.2513, 0.2513, 0.2513]], "relaxed_in": "r²SCAN", "starting_structure": "a calculated one from the Materials Project"}, "values": {"conductivity_W_per_m_K": 5.7, "isotopically_pure_conductivity_W_per_m_K": 5.7, "conductivity_in_100_nm_grains_W_per_m_K": 2.6, "frequency_below_which_heat_is_carried_in_100_nm_grains_cm-1": {"50%": 39, "90%": 71}, "percent_of_heat_by_the_lowest_three_branches_in_100_nm_grains": 84, "lattice_thermal_diffusivity_mm2_per_s": 3.3, "isochoric_heat_capacity_MJ_per_m3_K": 1.73, "heat_carriers": {"median_free_path_nm": 150, "median_speed_km_per_s": 1.8, "median_lifetime_ps": 75, "percent_of_heat_capacity_that_carries_half_the_heat": 0.75}, "frequency_below_which_heat_is_carried_cm-1": {"50%": 29, "90%": 58}, "percent_of_heat_by_frequency_cm-1": {"0 to 20": 18, "20 to 30": 35, "30 to 40": 23, "40 to 50": 10, "50 to 60": 5, "60 to 70": 4, "70 to 80": 3, "over 80": 3}, "percent_of_heat_by_branch": {"1": 31, "2": 28, "3": 33, "4": 3, "5": 1, "6": 1, "7 to 24": 2}, "modes_that_carry_the_most_heat": [{"branch": 3, "at": "q = (1/11, 1/11, 0)", "equivalent_wavevectors": 12, "frequency_cm-1": 24, "speed_km_per_s": 3.1, "lifetime_ps": 180, "percent_of_heat": 9.6}, {"branch": 3, "at": "q = (1/11, 0, 0)", "equivalent_wavevectors": 6, "frequency_cm-1": 19, "speed_km_per_s": 3.5, "lifetime_ps": 130, "percent_of_heat": 5.4}, {"branch": 1, "at": "q = (2/11, 1/11, 0)", "equivalent_wavevectors": 24, "frequency_cm-1": 21, "speed_km_per_s": 1.7, "lifetime_ps": 200, "percent_of_heat": 5.2}, {"branch": 2, "at": "q = (2/11, 1/11, 0)", "equivalent_wavevectors": 24, "frequency_cm-1": 24, "speed_km_per_s": 2.1, "lifetime_ps": 110, "percent_of_heat": 4.2}, {"branch": 3, "at": "q = (2/11, 1/11, 0)", "equivalent_wavevectors": 24, "frequency_cm-1": 39, "speed_km_per_s": 2.9, "lifetime_ps": 52, "percent_of_heat": 4.0}, {"branch": 3, "at": "q = (1/11, 1/11, 1/11)", "equivalent_wavevectors": 8, "frequency_cm-1": 29, "speed_km_per_s": 3.0, "lifetime_ps": 110, "percent_of_heat": 3.4}, {"branch": 1, "at": "q = (2/11, 1/11, 1/11)", "equivalent_wavevectors": 24, "frequency_cm-1": 24, "speed_km_per_s": 1.8, "lifetime_ps": 120, "percent_of_heat": 3.2}, {"branch": 2, "at": "q = (2/11, 1/11, 1/11)", "equivalent_wavevectors": 24, "frequency_cm-1": 27, "speed_km_per_s": 1.9, "lifetime_ps": 92, "percent_of_heat": 3.0}], "heat_capacity_weighted_anharmonic_linewidth_percent_of_frequency": 1.9, "cubic_forces_at_classical_thermal_displacements_percent_of_harmonic": 19, "four_phonon_percent_of_heat_carrying_phonons_scattering": 10, "tunnelling_percent_of_conductivity": 2}, "ground_state": {"method": "r²SCAN", "program": "dft", "energy_above_hull_meV_per_atom": 0, "magnetic_order": "none"}, "notes_on_the_results": {"notes": ["The conductivity would be 12% higher without four-phonon scattering, and 1% lower in the relaxation-time approximation.", "Our own correction for the longest sound waves, which phono3py's mesh samples poorly, gives 11% of the conductivity.", "Tunnelling isn't calculated again for the mean values without four-phonon scattering, with one isotope of each element and in grains, but is held at 0.09 W/(m K).", "By the fitted force constants, the lowest optical mode at Γ is 75 cm⁻¹, with 61% of its kinetic energy on Cu and 39% on Se; and the lowest mode of the waves that double the cell, at X, is 37 cm⁻¹, moving the atoms mostly across the wavevector, with 44% of its kinetic energy on Se, 29% on Cu and 27% on Ta. Under 40 cm⁻¹ the fit can be off by tens of cm⁻¹, and can hide a weak instability.", "A separate calculation of its harmonic spectrum, by frozen waves, found no imaginary mode at its own wavevectors."]}, "run_times": {"this_property": ["Drawing of randomly displaced supercells: 1 s on 4 vCPUs (AMD EPYC).", "r²SCAN single point, 36 runs: from 12 s (32 atoms, 12 k-points) to 28 s (40 atoms, 9 k-points) on 16 vCPUs, summing to 9.8 min.", "r²SCAN single point, 46 runs: from 19 s (24 atoms, 12 k-points) to 39 s (40 atoms, 6 k-points) on 4 vCPUs (AMD EPYC), summing to 22 min.", "r²SCAN DFPT permittivity and Born charges with their ground state (8 atoms, 5×5×5 k-mesh, further k-points of its own for the field's response): 21 s on 4 vCPUs (AMD EPYC).", "phono3py and FourPhonon, phonon Boltzmann transport with three-phonon scattering and randomly sampled four-phonon processes, after a fit of force constants to given forces (8 atoms, 1,331 three-phonon q-points): 56 s on 16 vCPUs (Intel Xeon).", "Together these used 4.3 vCPU-hours."]}}